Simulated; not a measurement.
{"formula": "Mg2GaSn2", "space_group": "Cmc2_1", "property": "Bader charges", "method": {"name": "r²SCAN, with Bader's analysis of the density", "program": "our DFT code", "known_error": "In our tests on over 100 crystals, our DFT code's and VASP's mean charges of an element differed by 0.01 e in the median, and by about 0.3 e at most, in perchlorates, where our DFT code's match a calculation with all the electrons."}, "notes": ["Sites are numbered by element in the order of the structure's list, and are given only where an element's atoms differ by 0.05 e or more.", "A Bader charge is not an oxidation state: in a salt it's usually smaller, and in an alloy it also counts how the atoms share the space.", "Our own script averages the atoms' charges, and gives any maximum of the density on a bond between two like atoms of a non-metal or metalloid to those atoms.", "Electrons between the atoms, as in an electride, count as an atom's unless the density has a maximum there.", "The values leave out spin–orbit coupling.", "The remaining notes are on the crystal's structure and ground state.", "r²SCAN puts grey tin, the reference for Sn, about 0.1 eV per atom too far below white tin, the metal (against the real difference in Mehl et al., arXiv:2010.07168). So a metal's formation energy can be about 0.1 eV too high for each Sn atom, as our fit to measured intermetallics also finds, with a wide scatter. That changes its energy above the hull only where elemental Sn is a competing phase."], "structure": {"cell": {"a": 4.573, "b": 16.399, "c": 6.116}, "sites": [["Mg", "4a", 0, 0.0976, 0], ["Mg", "4a", 0, 0.2989, 0.2315], ["Ga", "4a", 0, 0.102, 0.5089], ["Sn", "4a", 0, 0.3181, 0.7402], ["Sn", "4a", 0, 0.4958, 0.2645]], "relaxed_in": "r²SCAN", "starting_structure": "a calculated one from the Alexandria database"}, "values": {"mean_charges_e": {"Mg": 1.47, "Ga": -0.6, "Sn": -1.17}, "charges_of_unlike_sites_e": {"Sn1": -1.63, "Sn2": -0.71}, "mean_basin_volumes_Å3": {"Mg": 8.1, "Ga": 26.4, "Sn": 36.0}}, "ground_state": {"method": "r²SCAN", "program": "our DFT code", "energy_above_hull_meV_per_atom": 167, "magnetic_order": "none"}, "run_times": {"this_property": ["Our DFT code, r²SCAN single point with Bader charges (10 atoms, 360 k-points): 48 s on 4 vCPUs (Intel Xeon)."]}}